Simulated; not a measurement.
{"formula": "CdCr2O4", "space_group": "Fd-3m", "property": "the optical frequencies, with the atoms that move in each", "method": {"name": "lattice dynamics at Γ, starting from the crystal as relaxed in HSEsol", "program": "our DFT code", "run_in": "HSEsol", "as_run": ["Our DFT code calculated the vibrations at Γ by perturbation theory in HSEsol, for the relaxed crystal, in its magnetic order and averaged over that order's domains. The force constants come from a coarser k-mesh than usual, on which soft polar vibrations come out too soft."], "in_general": "The harmonic frequencies at the zone centre of the primitive cell are calculated in the ground state's own method and magnetic order, for a metal or an insulator. They leave out the longitudinal shift, anharmonicity and the rest of the zone, so they can't show that a crystal is stable. Against 15 or more crystals' measurements, r²SCAN's and HSE06's highest frequency was typically 2 or 3% off, more if soft. Our DFT code gives the force constants, or VASP the forces on displaced atoms, from which our own scripts take them. The scripts impose the crystal's symmetry and the acoustic sum rule, and find the modes."}, "notes": ["Our DFT code calculated the vibrations at Γ by perturbation theory in HSEsol, for the relaxed crystal, in its magnetic order and averaged over that order's domains. The force constants come from a coarser k-mesh than usual, on which soft polar vibrations come out too soft."], "structure": {"origin_choice": 2, "cell": {"a": 8.522}, "sites": [["Cd", "8a", 0.125, 0.125, 0.125], ["Cr", "16d", 0.5, 0.5, 0.5], ["O", "32e", 0.2686, 0.2686, 0.2686]], "relaxed_in": "HSEsol", "starting_structure": "a measured one from the Crystallography Open Database"}, "values": {"lowest_optical_vibration_at_Γ_in_cm⁻¹": 137, "highest_vibration_at_Γ_without_the_longitudinal_shift_in_cm⁻¹": 719}, "notes_on_the_results": {"notes": ["Optical vibrations at Γ in cm⁻¹, each with the element that has the largest share of its kinetic energy: 137 (×3, 97% Cd), 158 (×3, 52% Cd), 207 (×3, 74% Cr), 320 (×2, 99% Cr), 378 (×3, 84% Cr), 419 (×3, 100% O), 438 (×3, 74% O), 461 (×2, 100% O), 476 (×3, 67% O), 478 (×2, 99% O), 478 (99% Cr), 513 (×3, 98% O), 619 (×3, 99% O), 620 (×3, 84% O), 686 (99% O), 719 (100% O). In a polar crystal these are the transverse frequencies.", "Each element's frequency in cm⁻¹, if one of its atoms moved in every primitive cell, all in step, with the other atoms held, as a root mean square over sites and directions: Cd 167, Cr 349 and O 510. The root mean square of all the frequencies at Γ, with the three acoustic ones as zero, is 433 cm⁻¹."]}, "run_times": {"this_calculation": ["Our DFT code, HSEsol DFPT Γ-point phonons with their ground state (28 atoms, 18 k-points, spin-polarised): 66 min on 32 vCPUs (Intel Xeon)."]}}